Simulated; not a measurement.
{"formula": "La3CoInS7", "space_group": "P6_3", "property": "a calculation that gave no result", "of": {"calculation": "a slab", "settings": {"faces": 3, "most_electrons": 3000, "hybrid_electrons": 1200, "states": true, "thickness": 12, "hybrid": true}, "face": "(1 1 -2 1)", "cut": "2 of 2"}, "method": {"name": "a slab, for the crystal as relaxed in r²SCAN", "program": "dft"}, "notes": ["Those differ slightly, which adds to the error of any difference between the runs, and can by itself fail a check.", "The remaining notes are on the crystal's structure and ground state.", "r²SCAN can choose the wrong magnetic order, or give one to a crystal that really has none."], "caution": "The crystal's structure or ground state is in some doubt; see the notes after the results.", "structure": {"cell": {"a": 10.155, "c": 6.353}, "sites": [["La", "6c", 0.1515, 0.3736, 0], ["Co", "2a", 0, 0, 0.1869], ["In", "2b", "1/3", "2/3", 0.5713], ["S", "2b", "1/3", "2/3", 0.193], ["S", "6c", 0.0822, 0.5669, 0.7372], ["S", "6c", 0.0942, 0.2243, 0.4191]], "relaxed_in": "r²SCAN", "starting_structure": "a measured one from the Crystallography Open Database"}, "ground_state": {"method": "r²SCAN", "program": "dft", "energy_above_hull_meV_per_atom": 29, "magnetic_order": "antiferromagnetic"}, "notes_on_the_results": {"notes": ["The slab of (1 1 -2 1) gave no values. A run needed more time or memory than it was given.", "The remaining notes are on the crystal's structure and ground state.", "In its magnetic order, a distortion shifts atoms by up to 0.02 Å, which is averaged out in the structure that is given.", "Without a U, the gap in r²SCAN of a compound with moments on an open d shell can be several times too narrow."]}, "run_times": {"this_calculation": ["The learned potential PET-OMat, first guess at the structure, which DFT may not use (48 atoms): 14 s on 4 vCPUs (AMD EPYC).", "The learned potential PET-OMat, screening and relaxations of candidate slabs, 6 runs: from 11 s (at most 96 atoms) to 8.2 min (at most 200 atoms, 5 faces) on 16 vCPUs, summing to 23 min.", "r²SCAN relaxation in a fixed cell, 3 runs (12 k-points, spin-polarised, cell with vacuum): from 3.6 min (48 atoms, 6 steps) to 14 min (96 atoms, 5 steps) on 16 vCPUs (AMD EPYC), summing to 22 min.", "r²SCAN relaxation in a fixed cell (96 atoms, 6 k-points, spin-polarised, cell with vacuum, 11 steps): 12 min on 32 vCPUs (AMD EPYC).", "r²SCAN single point, 8 runs (spin-polarised): from 77 s (48 atoms, 30 k-points) to 12 min (96 atoms, 15 k-points, cell with vacuum) on 16 vCPUs (AMD EPYC), summing to 35 min.", "r²SCAN single point, 9 runs (spin-polarised): from 6.3 min (48 atoms, 264 k-points) to 67 min (144 atoms, 24 k-points, cell with vacuum) on 32 vCPUs, summing to 3.1 h.", "r²SCAN relaxation in a fixed cell, with its SCF unconverged (96 atoms, 12 k-points, spin-polarised, cell with vacuum): 3.9 h on 16 vCPUs (AMD EPYC).", "r²SCAN relaxation in a fixed cell (96 atoms, 12 k-points, spin-polarised, cell with vacuum, 5 steps): 2.7 h on 32 vCPUs (AMD EPYC).", "r²SCAN single point (96 atoms, 15 k-points, spin-polarised, cell with vacuum): 4.5 h on 16 vCPUs (AMD EPYC).", "r²SCAN single point with band energies (96 atoms, 15 k-points, bands at 17 k-points, spin-polarised, cell with vacuum): 18 min on 16 vCPUs (AMD EPYC).", "HSE06 single point with band energies (48 atoms, 4 k-points, bands at 2 k-points, spin-polarised): 2.0 min on 32 vCPUs (AMD EPYC).", "r²SCAN single point with band energies, 3 runs (spin-polarised): from 39 s (48 atoms, 6 k-points, bands at 1 k-point) to 19 min (96 atoms, 15 k-points, bands at 14 k-points, cell with vacuum) on 16 vCPUs (AMD EPYC), summing to 21 min.", "r²SCAN single point, 2 runs (48 atoms, spin-polarised): 1.7 min (6 k-points, cell with vacuum) and 2.1 min (36 k-points) on 16 vCPUs (AMD EPYC).", "r²SCAN single point, 2 runs (240 atoms, 4 k-points, spin-polarised, cell with vacuum): 8.9 to 48 min each on 32 vCPUs.", "HSE06 single point (48 atoms, 6 k-points, spin-polarised, cell with vacuum): 10 min on 16 vCPUs (AMD EPYC).", "HSE06 single point, with its SCF unconverged (48 atoms, 6 k-points, spin-polarised, cell with vacuum): 16 min on 16 vCPUs (AMD EPYC).", "HSE06 single point, unfinished (48 atoms, 6 k-points, spin-polarised, cell with vacuum): 20 h on 16 vCPUs (AMD EPYC).", "r²SCAN single point, out of memory (240 atoms, 16 k-points, spin-polarised, cell with vacuum): 20 s on 16 vCPUs (AMD EPYC).", "Together these used 719 vCPU-hours."]}}